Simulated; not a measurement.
{"formula": "CrVSe4", "space_group": "P2/m", "property": "magnetic ground state among collinear orders", "method": {"name": "r²SCAN+rVV10", "program": "dft", "known_error": "On metals of V to Ni other than oxides and halides in our tests, it told rightly whether a magnet has a net moment or is an antiferromagnet in 82 of 96, made strong magnets' net moments 14% too large on average, and gave moments to 13 of 22 that have no magnetic order. Its competing phases and elements may have used any of our builds. Put on one zero, their energies agreed within 0.13 meV per atom in nine of ten, but about one magnetic run in fifty ended in another state."}, "notes": ["The moments are spins alone, and a site's is that within a sphere whose radius is about 0.4 of its atom's shortest bond.", "A label such as Se1 counts that element's sites, in the structure's order.", "The polarisation is averaged over about 0.1 eV.", "Moments that are too large can reverse the polarisation's sign, as they do in iron.", "In our tests, without rVV10, r²SCAN made most magnetic metals' net moments too large, a few by over half. A weak moment can be several times too large, and even a large one may not be real.", "Without a U, r²SCAN+rVV10 can turn an insulating sulfide or selenide with moments into a metal, as r²SCAN did GaV₄S₈ in our tests, though most such metals had no gap in HSE06 either."], "caution": "Some of these results are doubtful; see the notes after them.", "structure": {"cell": {"a": 6.039, "b": 3.459, "c": 5.89, "beta": 89.94}, "sites": [["Cr", "1a", 0, 0, 0], ["V", "1e", 0.5, 0.5, 0], ["Se", "2m", 0.3328, 0, 0.7471], ["Se", "2n", 0.1683, 0.5, 0.2501]], "relaxed_in": "r²SCAN+rVV10", "starting_structure": "a calculated one from the Alexandria database"}, "values": {"magnetic_order": "ferromagnetic", "kind_of_order_is_decided_in_this_method": false, "net_moment_μB_per_formula_unit": 3.33, "magnetisation_T": 0.32, "site_moments_μB": {"Cr": 2.68, "V": 1.1, "Se1": -0.16, "Se2": -0.16}, "spin_polarisation_at_fermi_level_percent": 67, "list_of_orders": [{"order": "parallel spins", "energy_meV_per_magnetic_atom": 0}, {"order": "spins opposed in none of the Cr–Cr pairs at 3.46 Å, all at 5.91 Å and none at 6.03 Å", "energy_meV_per_magnetic_atom": 7.6}, {"order": "spins opposed in all of the Cr–Cr pairs at 3.46 Å, none at 5.91 Å and all at 6.03 Å", "energy_meV_per_magnetic_atom": 22}, {"order": "spins opposed in all of the Cr–Cr pairs at 3.46 Å, none at 5.91 Å and none at 6.03 Å (0.8 μB on V)", "energy_meV_per_magnetic_atom": 26}, {"order": "Cr opposed to V", "energy_meV_per_magnetic_atom": 34}]}, "ground_state": {"method": "r²SCAN+rVV10", "program": "dft", "energy_above_hull_meV_per_atom": 43}, "notes_on_the_results": {"notes": ["By their coarse meshes of k-points, the list's energies can be several meV off.", "The crystal's relaxation moved far from the starting structure.", "The magnetic order is undecided, since the lowest states are too close to rank with confidence. One of them has opposed spins and no net moment, and the values are for another.", "This is the lowest state found from 18 collinear starts. The list's distances and energies, per Cr or V atom, are from rougher runs with fewer k-points, on the structure relaxed from parallel spins. With the two compared states relaxed and with the full k-points, the best other state (spins opposed in all of the pairs at 3.46 Å, none at 5.91 Å and all at 6.03 Å) lies 0.6 meV per Cr or V atom higher. The list leaves out further states, from +26 up.", "The best other state, which lay at +22 meV per Cr or V atom in the rougher runs, has relaxed into a structure that differs from the ground state's by a strain of up to 5.3% and shifts of up to 0.03 Å. A start with parallel spins that is relaxed from there reaches no clearly lower form."]}}